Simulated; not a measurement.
{"formula": "YAg2Cl5", "space_group": "C2/c", "property": "spin–orbit splittings at the band edges", "method": {"name": "r²SCAN with spin–orbit coupling", "program": "dft", "known_error": "In our tests on 11 semiconductors with no atom heavier than tellurium, r²SCAN's split-off energies were typically 5% under the measured ones (in Carrier and Wei, arXiv:cond-mat/0403409), while its gaps are usually too narrow, and its spin splittings have had only one test against measurement (Sakano et al., arXiv:1205.3005)."}, "notes": ["The bands, and so the gap, were made self-consistent with spin–orbit coupling, with no atom moved.", "The crystal has an inversion, which with time reversal keeps every level twofold, so no band's spins are split.", "Coordinates of k are in the reciprocal axes of the conventional cell.", "The remaining notes are on the crystal's structure and ground state.", "r²SCAN+rVV10 puts Cu's and Ag's filled d levels too high, so such a compound's gap is typically 1 to 2 eV too narrow, and can close."], "values": {"r²SCAN_gap_without_the_coupling_eV": 3.26, "r²SCAN_gap_with_the_coupling_eV": 3.23, "valence_top_at": "zone-boundary point k = (1, 0, 0)", "conduction_bottom_at": "Γ", "valence_spin_splitting_meV": 0, "valence_spin_splitting_coefficient_α_eV_Å": 0, "conduction_spin_splitting_meV": 0, "conduction_spin_splitting_coefficient_α_eV_Å": 0}, "structure": {"cell": {"a": 12.637, "b": 6.972, "c": 9.687, "beta": 110.28}, "sites": [["Ag", "8f", 0.1203, 0.4684, 0.1966], ["Y", "4a", 0, 0, 0], ["Cl", "4e", 0, 0.8333, 0.25], ["Cl", "8f", 0.0926, 0.3212, 0.4503], ["Cl", "8f", 0.2001, 0.1423, 0.1339]], "relaxed_in": "r²SCAN+rVV10", "starting_structure": "a calculated one from the Alexandria database"}, "ground_state": {"method": "r²SCAN+rVV10", "program": "dft", "energy_above_hull_meV_per_atom": 34, "magnetic_order": "none"}, "notes_on_the_results": {"notes": ["Without the coupling, neither edge is a threefold level that lies clear of the other bands, so no split-off energy is given."]}, "run_times": {"this_property": ["r²SCAN single point (16 atoms, 30 k-points): 15 s on 4 vCPUs (Intel Xeon).", "r²SCAN single point (16 atoms, 98 k-points): 10 s on 16 vCPUs (Intel Xeon).", "r²SCAN single point with band energies, 2 runs (16 atoms, 30 k-points): 6 s (bands at 25 k-points) and 19 s (bands at 73 k-points) on 16 vCPUs (Intel Xeon).", "r²SCAN+SOC single point with band energies (16 atoms, 30 k-points, with a search for the band edges over many further k-points): 36 s on 16 vCPUs (Intel Xeon).", "Together these used 20 vCPU-minutes."]}}